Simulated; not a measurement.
{"formula": "SnC2O4", "space_group": "C2/c", "property": "large polarons", "method": {"name": "r²SCAN+rVV10, by Fröhlich's model and Feynman's solution of it, from the band masses, the Born charges and the vibrations at Γ, with the response to a field in r²SCAN", "program": "dft", "known_error": "In our tests on six simple semiconductors and halides, the electrons' coupling lay within 20% of the value that follows from measurements in five (listed by Devreese, arXiv:cond-mat/0004497) and was half of it in CuCl (whose measured phonon we took from memory), and holes, edges of d or f bands and compounds of Pb, Bi or Po weren't tested."}, "notes": ["Spin–orbit coupling is left out. Where an edge is made of the levels of Sn, other than s levels, it can change that carrier's mass severalfold, and the other values change with the mass.", "Masses are in electron masses, at the polar phonons' energy from each band edge, and α is the Fröhlich coupling. The model leaves out short-range forces, which can trap a carrier whatever its α.", "Here k is in the reciprocal vectors of the cell that is given.", "The remaining notes are on the crystal's structure and ground state.", "The gap in r²SCAN+rVV10 is typically 20 to 30% too narrow, by our tests."], "caution": "Some of these results are doubtful; see the notes after them.", "structure": {"cell": {"a": 10.261, "b": 5.421, "c": 8.166, "beta": 124.76}, "sites": [["Sn", "4e", 0, 0.1245, 0.25], ["C", "8f", 0.1975, 0.2979, 0.0327], ["O", "8f", 0.066, 0.1904, 0.9596], ["O", "8f", 0.2482, 0.4735, 0.152]], "relaxed_in": "r²SCAN+rVV10", "starting_structure": "a calculated one from the Materials Project"}, "values": {"electron_frohlich_coupling": 7.35, "electron_polaron_binding_meV": null, "electron_polaron_mass_m_e": null, "hole_frohlich_coupling": 6.12, "hole_polaron_binding_meV": null, "hole_polaron_mass_m_e": null, "mean_longitudinal_polar_phonon_meV": 38}, "ground_state": {"method": "r²SCAN+rVV10", "program": "dft", "energy_above_hull_meV_per_atom": 170, "magnetic_order": "none"}, "notes_on_the_results": {"notes": ["ε∞ is 3.38 and ε₀ is 9.71, and 1/ε∞ − 1/ε₀, as a mean over directions, is 0.188. The longitudinal polar modes that screen most lie between 17 and 168 meV. One mean stands for them only roughly.", "Electrons, at a point near k = (1, 0.28, 0): the conductivity mass is 3.6, and α uses ⟨√m⟩² = 3.9. Summed over the polar modes, α is 7.35, and with a mean phonon of 39 meV the length √(ħ/2mω) is 5.0 Å. The polaron is bound by 338 meV, and its mass is 150. With the band's anisotropy, the coupling is taken to add to the polaron's mass as α = 8.37 would in a round band. By direction and band, the masses run from about 2.2 to 7.6 or more, so one mass stands for them only roughly. The polaron's binding and mass count as no value, since so strongly coupled a carrier may well trap itself and hop, which a large polaron's model doesn't describe.", "Holes, at a point near k = (0.82, 0, −0.15): the conductivity mass is 1.8, and α uses ⟨√m⟩² = 3.1. Summed over the polar modes, α is 6.12, and with a mean phonon of 41 meV the length √(ħ/2mω) is 5.4 Å. The polaron is bound by 285 meV, and its mass is 530. With the band's anisotropy, the coupling is taken to add to the polaron's mass as α = 12.19 would in a round band. By direction and band, the masses run from about 0.56 to 17 or more, so one mass stands for them only roughly. The polaron's binding and mass count as no value, since so strongly coupled a carrier may well trap itself and hop, which a large polaron's model doesn't describe."]}, "run_times": {"this_property": ["r²SCAN+rVV10 finite-difference Γ-point phonons with their ground state (14 atoms, 72 k-points): 53 s on 16 vCPUs (AMD EPYC).", "r²SCAN DFPT permittivity and Born charges with their ground state (14 atoms, 72 k-points, further k-points of its own for the field's response): 10 s on 16 vCPUs (AMD EPYC).", "r²SCAN+rVV10 single point with band energies, 2 runs (14 atoms, 60 k-points): 8 s (bands at 196 k-points) and 13 s (bands at 197 k-points) on 16 vCPUs (AMD EPYC).", "r²SCAN+rVV10 single point with band energies (14 atoms, 60 k-points, bands at 1 k-point): 8 s on 4 vCPUs (AMD EPYC).", "Together these used 23 vCPU-minutes."]}}